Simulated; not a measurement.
{"formula": "Na6ZnF12", "space_group": "R-3", "property": "magnetic ground state among collinear orders", "method": {"name": "r²SCAN", "program": "dft", "known_error": "On oxides and halides that come out as metals without a U in our tests, it told rightly whether a magnet has a net moment or is an antiferromagnet in 25 of 44, and gave moments to 32 of 38 that have no magnetic order. Its competing phases and elements may have used any of our builds. Put on one zero, their energies agreed within 0.13 meV per atom in nine of ten, but about one magnetic run in fifty ended in another state."}, "notes": ["The moments are spins alone, and a site's is that within a sphere whose radius is about 0.4 of its atom's shortest bond.", "A label such as F1 counts that element's sites, in the structure's order.", "r²SCAN can give a metal moments that are too large, or that the real one lacks, and can choose the wrong order."], "caution": "Some of these results are doubtful; see the notes after them.", "values": {"magnetic_order": "ferromagnetic", "kind_of_order_is_decided_in_this_method": true, "net_moment_μB_per_formula_unit": 4.0, "magnetisation_T": 0.19, "site_moments_μB": {"Zn": 0.27, "F1": 0.12, "F2": 0.49}, "spin_polarisation_at_fermi_level_percent": -100, "whole_band_gap_of_the_insulating_spin_eV": 7.15, "list_of_orders": [{"order": "parallel spins", "energy_meV_per_magnetic_atom": 0}, {"order": "spins opposed in all of the Zn–Zn pairs at 6.38 Å", "energy_meV_per_magnetic_atom": 87}, {"order": "spins opposed in 1/6 of the Zn–Zn pairs at 6.38 Å", "energy_meV_per_magnetic_atom": 594}, {"order": "spins opposed in 1/3 of the Zn–Zn pairs at 6.38 Å", "energy_meV_per_magnetic_atom": 1198}]}, "structure": {"cell": {"a": 9.708, "c": 9.16}, "sites": [["Na", "18f", 0.0559, 0.4729, 0.3228], ["Zn", "3a", 0, 0, 0], ["F", "18f", 0.0471, 0.1882, 0.888], ["F", "18f", 0.0802, 0.25, 0.3936]], "relaxed_in": "r²SCAN", "starting_structure": "a calculated one from the Alexandria database"}, "ground_state": {"method": "r²SCAN", "program": "dft", "energy_above_hull_meV_per_atom": 29}, "notes_on_the_results": {"notes": ["By their coarse meshes of k-points, the list's energies can be several meV off.", "The polarisation is averaged over about 0.1 eV, and is negative since it favours the minority spin.", "This is the lowest state found from eight collinear starts. The list's distances and energies, per Zn, are from rougher runs with fewer k-points, on the structure relaxed from parallel spins. With the two compared states relaxed and with the full k-points, the best other state lies 84 meV per Zn higher. The list leaves out further states, from +1223 up.", "Its largest moments lie on anions, and r²SCAN could have missed a gap that needs a distortion, or an order of the orbitals or charges.", "The ground state's Fermi level lies about 0.2 eV above a gap of about 0.3 eV, with 1 electron between them for every 19 atoms. It is a half-metal, with its gap in the majority spin. The crystal's carriers and moments are those of holes in its anions' p bands. A functional without exact exchange spreads such holes too far, and so can a hybrid on the same symmetric structure. A real crystal would probably trap them, on single anions or in bonds between two, and not be a magnetic metal."]}}